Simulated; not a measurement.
{"formula": "MgTe", "space_group": "P6_3mc", "property": "band gap under pressure", "method": {"name": "r²SCAN+rVV10, from cells of slightly less and more volume with the shape and atoms relaxed, at 0 K", "program": "dft", "known_error": "In our tests of r²SCAN on nine mostly stiff crystals without moments, the gap's dE/d ln V was on average 1.0 eV from the measured one and its dE/dP 7 meV per GPa, though a soft crystal's error per GPa can be many times that."}, "notes": ["The slopes leave out spin–orbit coupling, which can change them.", "The remaining notes are on the crystal's structure and ground state.", "The gap in r²SCAN+rVV10 is typically 20 to 30% too narrow, by our tests.", "With spin–orbit coupling a gap in r²SCAN+rVV10 is usually too narrow, so it needn't be nearer the real one than the gap without."], "values": {"gap_slope_with_pressure_meV_per_GPa": 128, "gap_slope_with_log_volume_eV": -4.94, "least_direct_gap_slope_with_log_volume_eV": -4.94, "hydrostatic_bulk_modulus_GPa": 38.5}, "structure": {"cell": {"a": 4.559, "c": 7.426}, "sites": [["Mg", "2b", "1/3", "2/3", 0], ["Te", "2b", "1/3", "2/3", 0.3762]], "relaxed_in": "r²SCAN+rVV10", "starting_structure": "a measured one from the Crystallography Open Database"}, "ground_state": {"method": "r²SCAN+rVV10", "program": "dft", "energy_above_hull_meV_per_atom": 0, "band_gap_eV": 3.16, "band_gap_with_spin_orbit_eV": 2.9, "magnetic_order": "none"}, "notes_on_the_results": {"notes": ["With 2% less and more volume (steps of 0.02 in ln V), and the shape and atoms relaxed, the pressure changes by +0.80 and −0.74 GPa, which is a bulk modulus of 38.5 GPa. Each 1% of volume changes a by 0.34% and c by 0.33%.", "The r²SCAN+rVV10 gap changes by +100 meV when squeezed and by −98 meV when stretched, so dE/d ln V is −4.94 eV and dE/dP is 128.2 meV per GPa.", "The gap stays direct, so the least direct gap has nearly the same slope."]}, "run_times": {"this_property": ["r²SCAN+rVV10 relaxation in a fixed cell, 5 runs (4 atoms, 320 k-points): from 13 s (3 steps) to 22 s (1 step) on 4 vCPUs, summing to 85 s.", "r²SCAN+rVV10 single point with band energies, 3 runs (4 atoms, 75 k-points, bands at 39 k-points): 19 s each on 4 vCPUs (Intel Xeon), summing to 57 s.", "Together these used 9.5 vCPU-minutes."]}}